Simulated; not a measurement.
{"formula": "La3AgGeS7", "space_group": "P6_3", "property": "Bader charges", "method": {"name": "r²SCAN, with Bader's analysis of the density", "program": "our DFT code", "known_error": "In our tests on over 100 crystals, our DFT code's and VASP's mean charges of an element differed by 0.01 e in the median, and by about 0.3 e at most, in perchlorates, where our DFT code's match a calculation with all the electrons."}, "notes": ["Sites are numbered by element in the order of the structure's list, and are given only where an element's atoms differ by 0.05 e or more.", "A Bader charge is not an oxidation state: in a salt it's usually smaller, and in an alloy it also counts how the atoms share the space.", "Our own script averages the atoms' charges, and gives any maximum of the density on a bond between two like atoms of a non-metal or metalloid to those atoms.", "The remaining notes are on the crystal's structure and ground state.", "r²SCAN puts Cu's and Ag's filled d levels too high, so such a compound's gap is typically 0.6 to 1.1 eV too narrow, and can close."], "values": {"mean_charges_e": {"Ag": 0.25, "La": 1.95, "Ge": 1.44, "S": -1.08}, "charges_of_unlike_sites_e": {"S1": -1.04, "S2": -1.14, "S3": -1.03}, "mean_basin_volumes_Å3": {"Ag": 18.0, "La": 20.9, "Ge": 12.0, "S": 26.8}}, "structure": {"cell": {"a": 10.502, "c": 5.877}, "sites": [["Ag", "2a", 0, 0, 0], ["La", "6c", 0.1238, 0.359, 0.0424], ["Ge", "2b", "1/3", "2/3", 0.6284], ["S", "2b", "1/3", "2/3", 0.2566], ["S", "6c", 0.0908, 0.2646, 0.5275], ["S", "6c", 0.1114, 0.5892, 0.7787]], "relaxed_in": "r²SCAN", "starting_structure": "a calculated one from the Materials Project"}, "ground_state": {"method": "r²SCAN", "program": "our DFT code", "energy_above_hull_meV_per_atom": 0, "magnetic_order": "none"}, "run_times": {"this_property": ["Our DFT code, r²SCAN single point with Bader charges (24 atoms, 112 k-points): 21 s on 16 vCPUs (AMD EPYC)."]}}